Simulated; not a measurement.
{"formula": "Ag5AuF4", "space_group": "Cm", "property": "lattice thermal conductivity", "of": {"temperature_K": 300}, "method": {"name": "the phonons' Boltzmann equation with three-phonon, four-phonon and isotope scattering, and wave-like tunnelling between branches, on forces from r²SCAN", "program": "The DFT code, phono3py 4.13 and FourPhonon 1.3, with our own scripts for the force constants", "known_error": "In our tests near 300 K, some in PBEsol, crystals that were too anharmonic for this method or had imaginary modes came out at 0.3 to 4 times the measured value."}, "notes": ["Ag and Au are ordered here on sites with like surroundings, over which a real sample may mix them at random. The conductivity is the ordered model's. Scattering by disorder is left out, so the disordered alloy's may be several times lower, above all where it mixes unlike masses.", "An element's sites are numbered in the order in which the structure lists them.", "Wavevectors q are in the reciprocal axes of the conventional cell. After ≡ comes the shortest equivalent one.", "The values leave out spin–orbit coupling.", "The remaining notes are on the crystal's structure and ground state.", "r²SCAN puts Cu's and Ag's filled d levels too high, so such a compound's gap is typically 1 to 2 eV too narrow, and can close."], "caution": "Some of these results are doubtful; see the notes after them.", "values": {"conductivity_W_per_m_K": null}, "structure": {"cell": {"a": 6.188, "b": 10.458, "c": 5.45, "beta": 113.61}, "sites": [["Ag", "2a", 0, 0, 0], ["Ag", "4b", 0.0274, 0.1349, 0.4536], ["Ag", "4b", 0.1131, 0.3658, 0.9967], ["Au", "2a", 0.6495, 0, 0.4417], ["F", "4b", 0.2151, 0.1606, 0.9241], ["F", "4b", 0.4183, 0.1554, 0.5295]], "relaxed_in": "r²SCAN", "starting_structure": "a calculated one from the Alexandria database"}, "ground_state": {"method": "r²SCAN", "program": "dft", "energy_above_hull_meV_per_atom": 36, "magnetic_order": "none"}, "notes_on_the_results": {"notes": ["The conductivity isn't settled, since in displacements as large as thermal motion's at 300 K the cubic forces are 33.3% of the harmonic ones, and we trust force constants of the lattice at rest only up to 30%. The fitted force constants give no imaginary phonon.", "Its phonons' widths are on average 8.8% of their frequencies, where we trust this perturbation theory only up to 8%. The solution itself came to 0.96 W/(m K), as a mean over directions. That and the figures below may be far off, and count as no values. In our tests, crystals that were too anharmonic mostly came out at 0.4 to 0.9 times their measured conductivities, but CuI at 4 times. The force constants were fitted to the forces in 142 randomly displaced supercells, with Born charges found by perturbation theory with r²SCAN.", "By direction, the solution came to 1.17 W/(m K) along a, 0.82 along b and 0.80 along c, and its principal values are 0.80, 0.82 and 1.27. The lowest lies 4° from c.", "The heat capacity is 2.42 MJ/(m³ K). In displacements as large as classical thermal motion's, the cubic forces are 33% of the harmonic ones. The strongest bonds set that figure, which says little of a loosely held atom. Over all the modes, most of which carry little heat, the phonons' widths are on average 8.8% of their frequencies. Four-phonon collisions make 15% of the scattering of those that carry the heat.", "Half of the heat is carried by phonons below 31 cm⁻¹, and nine tenths below 120, in a spectrum that reaches 343. Half is carried by free paths of over 4.5 nm, in modes that hold 2.0% of the heat capacity. Half is carried by phonons that are faster than 1.2 km/s, and half by those that live longer than 4.0 ps. These medians follow whichever modes still carry the heat, so more scattering can raise them.", "By frequency, in steps of 20 cm⁻¹ from zero, the shares of the heat are 24, 40, 14, 4, 4, 4, 2, 2 and 1%, with 4% above 180. By branch, counted from the lowest at each wavevector, the first 6 carry 21, 22, 10, 21, 4 and 3%, and the other 24 together 19%.", "These are the 8 modes with the largest shares of the heat on this mesh of 990 wavevectors, each with its number of equivalent wavevectors, its frequency, speed and lifetime, and their joint share: branch 4 at q = (1/9, 0, 0), ×2, 26 cm⁻¹, 3.9 km/s, 15 ps, 3.3%; branch 4 at q = (1/9, 0, −1/11), ×2, 24 cm⁻¹, 3.7 km/s, 14 ps, 2.7%; branch 4 at q = (1/9, 1/5, 0), ×4, 32 cm⁻¹, 3.3 km/s, 6.6 ps, 1.8%; branch 2 at q = (1/9, 0, 0), ×2, 11 cm⁻¹, 1.9 km/s, 32 ps, 1.8%; branch 2 at q = (0, 1/5, 0), ×2, 9 cm⁻¹, 1.3 km/s, 58 ps, 1.6%; branch 4 at q = (0, 1/5, 1/11), ×4, 29 cm⁻¹, 2.9 km/s, 6.9 ps, 1.4%; branch 2 at q = (1/9, 1/5, 0), ×4, 14 cm⁻¹, 1.5 km/s, 20 ps, 1.2%; branch 2 at q = (1/9, 0, −1/11), ×2, 10 cm⁻¹, 1.8 km/s, 24 ps, 1.1%. The modes nearest Γ also stand for the longer waves that the mesh misses, so their shares, and those of the lowest frequencies, depend on the mesh.", "It would be 13% higher without four-phonon scattering, the same with one isotope of each element, and 2% lower by relaxation times, which treat every collision as resisting the flow. Tunnelling between modes gives 32% of it, or 0.31 W/(m K), which is left out of the shares of the heat above. Our own correction for the longest sound waves, which phono3py's mesh samples poorly, gives 7% of the conductivity. In grains of 100 nm, whose walls scatter every phonon, it is 0.89 W/(m K), or 93% as much. That includes 0.31 W/(m K) of tunnelling, which was calculated again with the walls' scattering added to the modes' widths. Of the heat in those grains, tunnelling aside, half is carried below 33 cm⁻¹ and nine tenths below 129, and the lowest three branches carry 51%. With tunnelling, the conductivity within such a grain is 1.07 W/(m K) along a, 0.76 along b and 0.74 along c. Tunnelling isn't calculated again for the mean values without four-phonon scattering and with one isotope of each element, but is held at 0.31 W/(m K).", "By the fitted force constants, the lowest optical mode at Γ is 20 cm⁻¹, with 90% of its kinetic energy on Ag (48% on Ag3 and 38% on Ag2); and the lowest mode of the waves that double the cell, at the zone-boundary point q = (1, 0, 0) ≡ (0, 1, 0), is 16 cm⁻¹, with 84% of its kinetic energy on Ag (40% on Ag2 and 40% on Ag3). Under 40 cm⁻¹ the fit can be off by tens of cm⁻¹, and can hide a weak instability. A mode can be low because its atoms are heavy, so these shares needn't show which atom is held most loosely.", "At 300 K its phonons are strongly damped. Heat then also shifts their frequencies, which is left out, and can change the value by a third or more.", "A separate calculation of its harmonic spectrum, by frozen waves, found no imaginary mode at its own wavevectors."]}, "run_times": {"this_property": ["Drawing of randomly displaced supercells: 2 s on 4 vCPUs (Intel Xeon).", "r²SCAN single point, 96 runs: from 7 s (40 atoms, 12 k-points) to 35 s (50 atoms, 16 k-points) on 16 vCPUs, summing to 21 min.", "r²SCAN single point, 50 runs: from 32 s (30 atoms, 9 k-points) to 59 s (30 atoms, 18 k-points) on 4 vCPUs (Intel Xeon), summing to 37 min.", "r²SCAN DFPT permittivity and Born charges with their ground state (10 atoms, 150 k-points, further k-points of its own for the field's response): 84 s on 16 vCPUs (Intel Xeon).", "phono3py and FourPhonon, phonon Boltzmann transport with three-phonon scattering and randomly sampled four-phonon processes, after a fit of force constants to given forces (10 atoms, 990 three-phonon q-points): 7.6 min on 16 vCPUs (Intel Xeon).", "Together these used 10 vCPU-hours."]}}